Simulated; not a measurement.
{"formula": "TiGeO4", "space_group": "Cmmm", "property": "point defect", "of": {"defect": "O vacancy", "site": ["O", "4h", 0.2002, 0, 0.5]}, "method": {"name": "HSE06 supercell at one k-point, with the atoms held where r²SCAN left them after a search in PBEsol, and corrected for its size", "program": "VASP 6.6.1, with our DFT code for the band gap and the permittivities, and pydefect 0.10.1 for the correction", "known_error": "Seven anion vacancies' levels were 0.5 eV from measured ones on average."}, "notes": ["In such a compound of Ti, HSE06's gap may be too wide as well as too narrow, and the levels' depths err with it.", "The remaining notes are on the crystal's structure and ground state.", "The gap in r²SCAN is typically 20 to 30% too narrow, by our tests."], "caution": "Some of these results are doubtful; see the notes after them.", "structure": {"cell": {"a": 6.384, "b": 6.42, "c": 2.894}, "sites": [["Ti", "2a", 0, 0, 0], ["Ge", "2c", 0.5, 0, 0.5], ["O", "4h", 0.2002, 0, 0.5], ["O", "4i", 0, 0.3098, 0]], "relaxed_in": "r²SCAN", "starting_structure": "a calculated one, made by putting other elements into a structure from the Materials Project or the Crystallography Open Database and relaxing it with the learned potential PET-OMat"}, "values": {"host_band_gap_eV": 2.9, "stable_charges": [2, 1, 0], "further_charges_may_be_stable": true, "transition_levels": [{"charges": "+2/+1", "above_valence_band_eV": null, "below_conduction_band_eV": null}, {"charges": "+1/0", "above_valence_band_eV": null, "below_conduction_band_eV": null}]}, "ground_state": {"method": "r²SCAN", "program": "our DFT code", "energy_above_hull_meV_per_atom": 15, "magnetic_order": "none"}, "notes_on_the_results": {"notes": ["Charges from +2 to 0 were calculated, in a supercell of 78 atoms whose images lie 9.5 Å apart. There, at one mean-value k-point, away from Γ, VASP relaxed seven defect structures with PBEsol, and then, with r²SCAN, the best at each charge that the defect held. A relaxation stops, often at its first step in the second functional, once it is predicted to gain under 4 meV more in the first or 8 meV in the second, and that gain is counted. One that runs out of steps may have up to 50 meV left. The size correction (after Kumagai and Oba) uses a static permittivity of 23 to 109 by axis. Of two sites it is on the one that is lowest at a charge of +2, by 0.11 eV in PBEsol. Its other charges were started only there, and on another site its levels may differ.", "VASP then ran HSE06 on three of the defect's structures and on the perfect cell, with the atoms held. Those are the states that were stable in r²SCAN or might become so, and the hybrid hasn't tested any other charge. The valence-band top is the perfect cell's highest level, moved by r²SCAN's step from its k-point to the true top, and the gap of 2.9 eV is HSE06's by our DFT code.", "A carrier is widely spread in the hybrid. In so small a cell its exchange with itself and the size correction then make its level too deep, so that isn't settled.", "As the Fermi level rises through the gap, the defect's charge goes from +2 to +1, then 0. (+2/+1) isn't settled, and came out 2.85 eV above the valence-band top and 0.05 eV below the conduction-band bottom. (+1/0) isn't settled, and came out 2.89 eV above the valence-band top and 0.01 eV below the conduction-band bottom. No negative state was found to be stable in the gap.", "Counting from the valence-band top, the study from r²SCAN's energies, in the same gap, has (+2/+1) at 2.70 eV; (+1/0) at 2.79 eV. That study's energy at a charge of +1 isn't plain r²SCAN's, whose self-interaction tends to spread a carrier. The trapped electron's energy is taken from its orbital, as calculated in the same structure without that carrier.", "At a charge of +2, its nearest Ge (at first 1.91 Å away) moves about 0.25 Å outwards, and its 2 nearest Ti (at first 1.93 Å away) move about 0.25 Å outwards. At a charge of +1, with one unpaired electron and 70% of the atoms' spin on two Ti, its nearest Ge (at first 1.91 Å away) moves about 0.25 Å outwards, and its 2 nearest Ti (at first 1.93 Å away) move about 0.25 Å outwards. At a charge of 0, its nearest Ge (at first 1.91 Å away) moves about 0.7 Å inwards, and its 2 nearest Ti (at first 1.93 Å away) move about 0.15 Å outwards.", "At a charge of +1 a carrier has a wide orbital, which in so small a cell gains up to 0.17 eV too much by exchange with itself, so it may be bound that much less.", "No run was made at a negative charge, since the search stops where PBEsol shows no level of the defect's own for more electrons, so such a state isn't ruled out."]}, "run_times": {"this_property": ["Our DFT code, r²SCAN single point (6 atoms, 144 k-points): 5 s on 4 vCPUs (Intel Xeon 6975P-C).", "Our DFT code, HSE06 single point with band energies (6 atoms, 200 k-points, bands at 1 k-point): 20 s on 16 vCPUs (Intel Xeon).", "Our DFT code, r²SCAN single point with band energies (6 atoms, 432 k-points, bands at 4 k-points): 5 s on 4 vCPUs (AMD EPYC 9R45).", "Our DFT code, r²SCAN DFPT Γ-point phonons, permittivity and Born charges with their ground state (6 atoms, 252 k-points, further k-points of its own for the field's response): 43 s on 4 vCPUs (Intel Xeon 6975P-C).", "Our DFT code, r²SCAN DFPT Γ-point phonons with their ground state (6 atoms, 1,000 k-points): 91 s on 4 vCPUs (Intel Xeon Platinum 8488C).", "pydefect, finite-size charge corrections, 11 runs: 2 to 4 s each on 4 vCPUs, summing to 31 s.", "Its runs, timed or not, include those on the perfect crystal, and the semilocal search for the defect's structures."]}}